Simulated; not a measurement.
{"formula": "Y2Pd2Pt4B", "space_group": "I4/mmm", "property": "relaxed structure and formation energy", "method": {"name": "r²SCAN", "program": "our DFT code", "known_error": "On alloys and other crystals with few anions or none in our tests, it missed measured formation enthalpies by 0.05 eV per atom and volumes by 1.5% on average. Its competing phases and elements may have used one too. Put on one zero, their energies agreed within 0.13 meV per atom in nine of ten, but about one magnetic run in fifty ended in another state."}, "notes": ["A learned potential took the relaxation's first steps, and DFT finished it. No distortion of lower symmetry was looked for, except any that an order of spins or orbitals brings, so the crystal may be unstable against one.", "The values with spin–orbit coupling rest on a further run, with no atom moved. All the others leave it out. In our tests on six compounds, our DFT code and VASP differed by 0.01 eV per atom on average in the coupling's effect on the formation energy.", "The hull is built from a list of measured and predicted phases of these elements, in the same method. Most of those were relaxed by a learned potential and then loosely by DFT, which in a few left the potential's cell as it was.", "In our tests the cohesive energies of 22 transition metals missed by 0.4 eV per atom on average, and a compound carries its elements' errors in proportion.", "The states at the Fermi level are averaged over about 0.1 eV.", "Our list of phases has no other structure of this formula, so none was compared."], "values": {"formation_energy_eV_per_atom": -1.021, "energy_above_hull_meV_per_atom": 0, "cohesive_energy_eV_per_atom": 6.06, "band_gap_eV": 0.0, "states_at_fermi_level_per_eV_per_atom": 0.45, "unenhanced_sommerfeld_coefficient_mJ_per_K2_per_mol_of_atoms": 1.06, "density_g_per_cm3": 13.41, "volume_Å3_per_atom": 16.26, "magnetic_order": "none", "formation_energy_with_spin_orbit_eV_per_atom": -0.992, "band_gap_with_spin_orbit_eV": 0.0, "states_at_fermi_level_with_spin_orbit_per_eV_per_atom": 0.45, "dimensions_of_bonding": 3, "is_polar": false, "nearest_neighbours_Å": {"Pt–B": 2.11, "Pd–B": 2.22, "Y–Pd": 2.93}, "neighbours": {"Y": "4 Pd at 2.93 Å and 8 Pt at 2.98 Å [cuboctahedron]", "Pd": "1 B at 2.22 Å, 4 Pt at 2.88 Å and 4 Y at 2.93 Å", "Pt": "1 B at 2.11 Å, 4 Pt (2 at 2.86 and 2 at 2.99 Å), 2 Pd at 2.88 Å and 4 Y at 2.98 Å", "B": "4 Pt at 2.11 Å and 2 Pd at 2.22 Å [BPt₄Pd₂ octahedron]"}, "lowest_mixture_of_other_formulas": [{"formula": "Y2Pt6B", "space_group": "R-3m", "share_of_atoms": 0.5, "formation_energy_eV_per_atom": -1.05, "structure_is_from": "Alexandria"}, {"formula": "Y2Pd4Pt2B", "space_group": "I4/mmm", "share_of_atoms": 0.5, "formation_energy_eV_per_atom": -0.953, "structure_is_from": "Alexandria"}], "energy_above_that_mixture_meV_per_atom": -19}, "structure": {"cell": {"a": 5.849, "c": 8.558}, "sites": [["Y", "4d", 0, 0.5, 0.25], ["Pd", "4e", 0, 0, 0.2599], ["Pt", "8h", 0.2553, 0.2553, 0], ["B", "2a", 0, 0, 0]], "relaxed_in": "r²SCAN", "before_relaxation": {"source": "a calculated one from the Alexandria database", "space_group": "I4/mmm", "cell": {"a": 5.879, "c": 8.678}, "sites": [["Y", "4d", 0, 0.5, 0.25], ["Pd", "4e", 0, 0, 0.2584], ["Pt", "8h", 0.2558, 0.2558, 0], ["B", "2a", 0, 0, 0]]}}, "notes_on_the_results": {"notes": ["The formation energy is relative to hcp Y (ferromagnetic in r²SCAN, unlike the real metal; the moments lower that metal by about 40 meV per Y atom), fcc Pd (ferromagnetic in r²SCAN, unlike the real metal; the moments lower that metal by about 10 meV per Pd atom), fcc Pt and α-rhombohedral B.", "The relaxed crystal is itself among the listed phases, one from Alexandria.", "No lower state came from starting with parallel or opposed spins."]}, "run_times": {"relaxation_and_ground_state": ["The learned potential PET-MAD, first guess at the structure, which DFT may not use (9 atoms): 14 s on 4 vCPUs (AMD EPYC).", "Our DFT code, r²SCAN single point, 9 runs: from 8 s (9 atoms, 6×6×6 k-mesh, light settings) to 26 s (18 atoms, 108 k-points, spin-polarised, light settings) on 4 vCPUs (AMD EPYC), summing to 2.3 min.", "Our DFT code, r²SCAN single point, 2 runs (18 atoms, 108 k-points, spin-polarised, light settings): 11 to 13 s each on 16 vCPUs (AMD EPYC).", "Our DFT code, r²SCAN relaxation (9 atoms, 245 k-points, 6 steps): 18 s on 4 vCPUs (AMD EPYC).", "Our DFT code, r²SCAN relaxation (9 atoms, 600 k-points, 4 steps): 10 s on 16 vCPUs (AMD EPYC).", "Our DFT code, r²SCAN single point with band energies (9 atoms, 7×7×7 k-mesh, bands at 145 k-points): 9 s on 16 vCPUs (AMD EPYC).", "Our DFT code, r²SCAN single point with density of states (9 atoms, 5×5×5 k-mesh, 10×10×10 k-mesh for the density of states): 15 s on 4 vCPUs (AMD EPYC).", "Our DFT code, r²SCAN+SOC single point with density of states (9 atoms, 5×5×5 k-mesh, 10×10×10 k-mesh for the density of states): 19 s on 16 vCPUs (AMD EPYC).", "Together these used 29 vCPU-minutes."]}}